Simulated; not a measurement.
{"formula": "Pb3(XeF2)11(PF6)6", "space_group": "C2/m", "property": "orbital make-up of the electronic states", "method": {"name": "r²SCAN+rVV10, with Löwdin's projections of the states", "program": "our DFT code", "known_error": "In our tests on 61 crystals, our DFT code and VASP agreed within 0.05 eV on a centre and 1 point on a share nine times in ten, but another choice of orbitals often changes a share by 10 to 60% of itself, and typically moves a centre by 0.1 eV, or by 0.3 for an early metal's d and 0.7 for a metal's p."}, "notes": ["Our DFT code projects the states on free atoms' orbitals, made orthogonal by Löwdin's method, and our own script averages over energy, so counts and shares are approximate.", "A shell's centre is the mean energy of the middle 80% of its filled states, over all its element's atoms, and its marks are the means around their 10% and 90% points. Its count includes its share of the bonds, so a formally empty shell has one too.", "What a shell has below the lowest energy that is counted, as in the 2s bands of N, O and F, is left out, so its count can be short.", "Energies are from the valence-band top, and states are counted down to −12 eV, or −17 for Pb 6s. A shell may have gaps between its marks, so its centre is a mean and needn't be a level. Weight in a distant band can pull a mark far out, and the centre too.", "The shares of the highest filled and the lowest empty state are means over any states that are degenerate with them. Those within 0.3 eV can differ, since a flatter band nearby can outweigh that state.", "The rest of the states lies in shells that aren't named, such as most elements' outer s, or in no orbital, as between the atoms.", "These states are calculated without spin–orbit coupling, which would split Pb 6p and Xe 5p.", "The remaining notes are on the crystal's structure and ground state.", "Without spin–orbit coupling, the gap in r²SCAN+rVV10 of a halide of Tl or Pb is typically about 10% too narrow.", "With spin–orbit coupling a gap in r²SCAN+rVV10 is usually too narrow, so it needn't be nearer the real one than the gap without."], "caution": "The crystal's structure or ground state is in some doubt; see the notes after the results.", "structure": {"cell": {"a": 12.777, "b": 11.414, "c": 18.087, "beta": 106.41}, "sites": [["Pb", "2a", 0, 0, 0], ["Pb", "4i", 0.381, 0, 0.6404], ["P", "4i", 0.1577, 0, 0.4419], ["P", "4i", 0.2053, 0, 0.8005], ["P", "4i", 0.3388, 0, 0.1937], ["Xe", "2b", 0, 0.5, 0], ["Xe", "4e", 0.25, 0.25, 0], ["Xe", "8j", 0.0681, 0.2216, 0.1993], ["Xe", "8j", 0.1147, 0.2669, 0.6], ["F", "4g", 0, 0.3239, 0], ["F", "4i", 0.0344, 0, 0.3898], ["F", "4i", 0.1025, 0, 0.8351], ["F", "4i", 0.1214, 0, 0.5203], ["F", "4i", 0.2025, 0, 0.3673], ["F", "4i", 0.2257, 0, 0.2154], ["F", "4i", 0.2888, 0, 0.4967], ["F", "4i", 0.2775, 0, 0.1021], ["F", "4i", 0.3119, 0, 0.765], ["F", "4i", 0.4043, 0, 0.2869], ["F", "4i", 0.4565, 0, 0.176], ["F", "8j", 0.0194, 0.3722, 0.4281], ["F", "8j", 0.0435, 0.3048, 0.2907], ["F", "8j", 0.0932, 0.1393, 0.1064], ["F", "8j", 0.1306, 0.1314, 0.9612], ["F", "8j", 0.161, 0.359, 0.8061], ["F", "8j", 0.1498, 0.1003, 0.7402], ["F", "8j", 0.1611, 0.1414, 0.4436], ["F", "8j", 0.2486, 0.1659, 0.6261], ["F", "8j", 0.2338, 0.4007, 0.1386]], "relaxed_in": "r²SCAN+rVV10", "starting_structure": "a measured one from the Crystallography Open Database"}, "values": {"filled_shells": {"Pb 6s": {"electrons_per_atom": 1.9, "centre_eV": -3.71, "lower_mark_eV": -7.0, "upper_mark_eV": -0.2}, "Pb 6p": {"electrons_per_atom": 0.6, "centre_eV": -3.87, "lower_mark_eV": -6.3, "upper_mark_eV": -1.8}, "P 3p": {"electrons_per_atom": 0.8, "centre_eV": -5.72, "lower_mark_eV": -6.0, "upper_mark_eV": -5.0}, "Xe 5p": {"electrons_per_atom": 4.6, "centre_eV": -1.99, "lower_mark_eV": -5.3, "upper_mark_eV": -0.2}, "F 2p": {"electrons_per_atom": 5.5, "centre_eV": -2.63, "lower_mark_eV": -5.6, "upper_mark_eV": -0.6}}, "shares_within_0.3_eV_of_the_valence_band_top_percent": {"F 2p": 51, "Xe 5p": 43, "Pb 6s": 6, "the rest": 1}, "shares_within_0.3_eV_of_the_conduction_band_bottom_percent": {"Xe 5p": 56, "F 2p": 27, "Pb 6p": 9, "the rest": 7}, "shares_of_the_highest_filled_state_percent": {"F 2p": 55, "Xe 5p": 23, "Pb 6s": 20, "the rest": 2}, "shares_of_the_lowest_empty_state_percent": {"Xe 5p": 56, "F 2p": 25, "Pb 6p": 11, "the rest": 8}}, "ground_state": {"method": "r²SCAN+rVV10", "program": "our DFT code", "energy_above_hull_meV_per_atom": 0, "magnetic_order": "none"}, "notes_on_the_results": {"notes": ["The remaining notes are on the crystal's structure and ground state.", "The crystal's relaxation moved far from the starting structure.", "Its volume ends 5% smaller than in the measured structure from which it began. The calculation leaves out thermal and zero-point expansion.", "The ground state's band edges weren't searched for again with spin–orbit coupling, so its gap with that may be too wide."]}, "run_times": {"this_property": ["Our DFT code, r²SCAN+rVV10 single point with density of states (78 atoms, 3×3×3 k-mesh, 196-point k-mesh for the density of states): 13 min on 16 vCPUs (Intel Xeon)."]}}